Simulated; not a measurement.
{"formula": "Lu5Sn3", "space_group": "P6_3/mcm", "property": "relaxed structure and ground state", "method": {"name": "PBE", "program": "dft", "in_general": "The crystal is relaxed with density functional theory in a plane-wave PAW code, using PBE, a GGA functional, with spin. DFT starts from a learned potential's guess (PET-MAD or PET-OMat) where that lies near the starting structure, and from the starting structure too where the guess goes far. A few collinear magnetic orders are tried wherever a moment survives, and the relaxation keeps the starting symmetry unless such an order lowers it. All this is at 0 K, for perfectly ordered crystals, without zero-point energy, spin–orbit coupling, a Hubbard U or long-range dispersion forces."}, "values": {"volume_Å3_per_atom": 26.53, "density_g_per_cm3": 9.63, "formation_energy_eV_per_atom": -0.648, "band_gap_eV": 0.0, "magnetic_order": "none"}, "structure": {"cell": {"a": 8.766, "c": 6.378}, "sites": [["Lu", "4d", "1/3", "2/3", 0], ["Lu", "6g", 0.2364, 0, 0.25], ["Sn", "6g", 0.6046, 0, 0.25]], "relaxed_in": "PBE", "starting_structure": "a calculated one from the Materials Project", "before_relaxation": {"space_group": "P6_3/mcm", "cell": {"a": 8.708, "c": 6.368}, "sites": [["Lu", "4d", "1/3", "2/3", 0], ["Lu", "6g", 0.2373, 0, 0.25], ["Sn", "6g", 0.6054, 0, 0.25]]}}, "notes_on_the_results": {"notes": ["Relaxed Lu₅Sn₃: space group P6_3/mcm, 16 atoms in the primitive cell, 26.53 Å³ per atom, 9.63 g/cm³", "Neighbours: Lu1 has 6 Sn at 3.13 Å and 8 Lu (2 at 3.19 and 6 at 3.78 Å). Lu2 has 5 Sn (2 at 3.02, 1 at 3.23 and 2 at 3.48 Å) and 10 Lu (2 at 3.59, 4 at 3.78 and 4 at 3.80 Å). Sn has 9 Lu at 3.02 to 3.48 Å and 2 Sn at 3.68 Å.", "Formation energy: −0.648 eV per atom, from hcp Lu (space group P6_3/mmc) and grey Sn (space group Fd-3m).", "Magnetism: no moments. No lower state came from starting with parallel spins.", "Band gap (PBE): none, so it is a metal. The density of states at the Fermi level, averaged over about 0.1 eV, is 0.56 per eV per atom."]}, "run_times": {"this_calculation": ["PBE single point, 5 runs (16 atoms): from 9 s (96 k-points, light settings) to 35 s (96 k-points, spin-polarised, light settings) on 4 vCPUs (AMD EPYC), summing to 1.8 min.", "PBE relaxation (16 atoms, 150 k-points, 6 steps): 23 s on 16 vCPUs (AMD EPYC).", "PBE single point with band energies (16 atoms, 150 k-points, bands at 78 k-points): 16 s on 16 vCPUs (AMD EPYC).", "Together these used 18 vCPU-minutes."]}}